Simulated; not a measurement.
{"formula": "NaBa2Fe2N3", "space_group": "C2/c", "property": "effective masses", "method": {"name": "r²SCAN without spin–orbit coupling or phonons, as the bare bands' conductivity masses, averaged over each edge's carriers at 300 K", "program": "The DFT code and BoltzTraP2 26.3.1", "known_error": "We have no test on magnets, whose masses depend strongly on the functional."}, "notes": ["A carrier's mass is the harmonic mean over directions.", "The distance to the next band is the least at one k-point, among the states within 0.1 eV of the edge.", "The moments are held in their order, which a real crystal may have lost at 300 K. Another order, even of nearly the same energy, can halve or double a heavy mass.", "Coordinates of k are in the reciprocal axes of the conventional cell.", "The remaining notes are on the crystal's structure and ground state.", "r²SCAN can choose the wrong magnetic order, or give one to a crystal that really has none."], "caution": "Some of these results are doubtful; see the notes after them.", "structure": {"cell": {"a": 6.787, "b": 11.837, "c": 7.22, "beta": 90.25}, "sites": [["Na", "4e", 0, 0.1926, 0.25], ["Ba", "8f", 0.2483, 0.4354, 0.4002], ["Fe", "8f", 0.1292, 0.2922, 0.894], ["N", "4e", 0, 0.6001, 0.25], ["N", "8f", 0.161, 0.1399, 0.9662]], "relaxed_in": "r²SCAN", "starting_structure": "a calculated one from the Open Quantum Materials Database"}, "values": {"electron_mass_mₑ": 2.1, "electron_masses_by_direction_mₑ": {"at 21° from [10−1]": 1.1, "along b": 3.1, "at 22° from the normal to the bc plane": 6.3}, "electron_density_of_states_mass_mₑ": 4.3, "effective_density_of_conduction_states_at_300_K_per_cm3": 2.3e+20, "conduction_bottom_at": "near k = (0.65, 0.02, 0.48)", "distance_to_the_next_conduction_band_of_its_spin_eV": 0.0, "hole_mass_mₑ": 1.2, "hole_masses_by_direction_mₑ": {"at 5° from [101]": 0.46, "along b": 4.2, "along [10−1]": 17}, "hole_density_of_states_mass_mₑ": 4.4, "effective_density_of_valence_states_at_300_K_per_cm3": 2.3e+20, "valence_top_at": "near k = (0.21, 0, −0.32)", "distance_to_the_next_valence_band_of_its_spin_eV": 0.74}, "ground_state": {"method": "r²SCAN", "program": "dft", "energy_above_hull_meV_per_atom": 0, "magnetic_order": "antiferromagnetic"}, "notes_on_the_results": {"notes": ["The gap of these bands, 0.79 eV, is well under HSE06's, 1.53, but HSE06 can overstate the gaps of such compounds, so either may be the nearer.", "The remaining notes are on the crystal's structure and ground state.", "Without a U, the gap in r²SCAN of a compound with moments on an open d shell can be several times too narrow."]}, "run_times": {"this_property": ["r²SCAN single point with band energies, 6 runs (16 atoms, 144 k-points, spin-polarised): from 25 s (bands at 2 k-points) to 2.3 min (bands at 320 k-points) on 16 vCPUs (Intel Xeon), summing to 9.1 min.", "BoltzTraP2, band interpolation and Boltzmann transport (16 atoms, 10 bands, 560 irreducible k-points): 8 s on 4 vCPUs (AMD EPYC).", "Together these used 2.4 vCPU-hours."]}}